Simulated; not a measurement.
{"formula": "ScTaSbO6", "space_group": "P4_2nm", "property": "optical response and colour of a metal", "method": {"name": "r²SCAN", "program": "dft", "known_error": "In our tests on 21 metals, its reflectance near 633 nm missed the measured one by 4 percentage points in the median, but by 19 to 28 in copper, TiN and AuAl₂, and in an earlier test by 38 in VN."}, "notes": ["The spectrum is that of independent particles, without local fields or spin–orbit coupling. The free electrons' damping isn't calculated, but taken as 0.1 eV. The transitions between bands are smeared by 0.1 eV, and their lifetimes, which would smooth peaks and dips, are left out.", "A reflectance is a flat surface's at normal incidence, and the colour is that of its mirror reflection in daylight. They and ε are means over polarisations. The film is free-standing and has that mean ε, and the sunlight is AM1.5G. The sphere is far smaller than the wavelength, and a value for a range is a mean over photon energy. The dip is the lowest clear local minimum from 390 to 750 nm, and its place is only rough.", "The lowest plasmon is taken as the first energy at which ε₁ rises through zero with an ε₂ under 2, or under 5 if that zero is sharp. The strongest peak of energy loss can lie far higher."], "caution": "The crystal's structure or ground state is in some doubt; see the notes after the results.", "values": {"unscreened_plasma_energy_of_free_electrons_eV": 1.73, "polarisation_of_plasmon_and_onset": "none, as they are those of the mean ε", "lowest_plasmon_eV": 1.11, "interband_onset_eV": null, "width_of_clear_window_above_plasmon_eV": 0.63, "reflectance_percent": {"450 nm": 12, "550 nm": 21, "633 nm": 22, "650 nm": 21}, "permittivity_at_633_nm": {"ε1": 6.2, "ε2": 3.6}, "dip_in_reflectance": {"wavelength_nm": 440, "reflectance_percent": 10}, "interband_ε2": {"0.5 eV": 17, "0.75 eV": 5.6, "1 eV": 0.93, "1.25 eV": 0.0, "1.5 eV": 0.01, "2 eV": 3.9, "3 eV": 0.99, "5 eV": 1.6}, "colour_CIELAB": {"L*": 52, "a*": 0, "b*": 17, "C*": 17}, "sunlight_absorbed_by_an_opaque_piece_percent": 77, "daylight_through_a_10_nm_film_percent": 68, "width_of_hyperbolic_range_eV": 0.0, "absorption_of_a_small_sphere_in_water_um2_per_um3": {"400 to 700 nm": 9.0, "700 to 1350 nm": 6.7}, "mean_interband_ε2_from_800_to_2500_nm": 3.3}, "structure": {"cell": {"a": 4.777, "c": 9.59}, "sites": [["Sc", "2a", 0, 0, 0], ["Ta", "2a", 0, 0, 0.3326], ["Sb", "2a", 0, 0, 0.6673], ["O", "4c", 0.193, 0.193, 0.1708], ["O", "4c", 0.1906, 0.1906, 0.4894], ["O", "4c", 0.2031, 0.2031, 0.8297]], "relaxed_in": "r²SCAN", "starting_structure": "a calculated one from the Alexandria database"}, "ground_state": {"method": "r²SCAN", "program": "dft", "energy_above_hull_meV_per_atom": 125, "magnetic_order": "none"}, "notes_on_the_results": {"notes": ["With the transitions between bands, the lowest plasmon lies at 1.11 eV, where the mean ε₁ rises through zero and ε₂, with the free electrons' part, is 0.40. By axis, the lowest plasmons are: 1.12 eV across c and 1.09 eV along c.", "Up to 8 eV, the mean ε₂ of the transitions between bands has local peaks of 4.6 at 2.1 eV, 2.9 at 4.5 eV and 6.2 at 5.7 eV. It is already over 1 at 0.3 eV, the lowest energy that is looked at, so no onset is given. But it falls under 1 higher up. Counting only energies below 5 eV, it stays there longest from 1.00 eV, and that stretch ends at 1.74 eV. It stays under 1 from the plasmon up to 1.74 eV, which is a clear window of 0.63 eV.", "At 633 nm, by axis, ε is 4.9 + 2.0i across c and 8.9 + 6.7i along c. Depending on the polarisation, it reflects 17% across c and 31% along c, a contrast of 15 points by the unrounded values.", "Between 0.5 and 5 eV, a small sphere of it in water absorbs with its most prominent peak at 0.97 eV, where its cross-section for each volume is 54 μm² per μm³ and ε is −3.3 + 1.0i for the polarisation that absorbs most. The sphere's plasmon needs ε₁ near −3.5 and a small ε₂.", "The remaining notes are on the crystal's structure and ground state.", "By the formula's charges, its Sb has a partly filled s shell, so in the real crystal those ions may split into two valences and open a gap. In our tests BaBiO₃, SrBiO₃ and BiO₂ were metals with one Bi site, but had gaps in lower forms with two."]}, "run_times": {"this_property": ["r²SCAN single point with independent-particle optics (18 atoms, 294 k-points, 147-point k-mesh for the optics, 167 bands, k·p interpolation between the k-points): 1.7 min on 4 vCPUs (AMD EPYC)."]}}